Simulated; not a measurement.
{"formula": "CdZn3S4", "space_group": "P-43m", "property": "point defect", "of": {"defect": "Cd on Zn's site"}, "method": {"name": "DD-RSH-CAM supercell at one k-point, with the atoms held where r²SCAN left them after a search in PBEsol, and corrected for its size", "program": "VASP 6.6.1, with our DFT code for the band gap and the permittivities, and pydefect 0.10.1 for the correction", "known_error": "This sort of defect wasn't checked systematically, but donors' levels deeper than 0.1 eV were 0.4 eV from measured ones on average, and anion vacancies' 0.2 eV."}, "notes": ["An electron that might trap itself beside it wasn't sought. Only the nearest neighbours are listed, so longer bonds may be left out.", "The remaining notes are on the crystal's structure and ground state.", "The gap in r²SCAN is typically 20 to 30% too narrow, by our tests."], "caution": "Some of these results are doubtful; see the notes after them.", "structure": {"cell": {"a": 5.511}, "sites": [["Cd", "1a", 0, 0, 0], ["Zn", "3c", 0, 0.5, 0.5], ["S", "4e", 0.2625, 0.2625, 0.2625]], "relaxed_in": "r²SCAN", "starting_structure": "a calculated one from the Materials Project"}, "values": {"host_band_gap_eV": 3.6, "stable_charges": [0], "transition_levels": []}, "ground_state": {"method": "r²SCAN", "program": "our DFT code", "energy_above_hull_meV_per_atom": 18, "magnetic_order": "none"}, "notes_on_the_results": {"notes": ["Charges from +2 to −2 were calculated, in a supercell of 48 atoms whose images lie 9.5 Å apart. There, at one mean-value k-point, away from Γ, VASP relaxed 17 defect structures with PBEsol, and then, with r²SCAN, the best at each charge that the defect held. A relaxation stops, often at its first step in the second functional, once it is predicted to gain under 4 meV more in the first or 8 meV in the second, and that gain is counted. One that runs out of steps may have up to 50 meV left. The size correction (after Kumagai and Oba) uses a static permittivity of 8.8.", "VASP then ran DD-RSH-CAM on two of the defect's structures and on the perfect cell, with the atoms held. Those are the states that were stable in r²SCAN or might become so, and the hybrid hasn't tested any other charge. The valence-band top is the perfect cell's highest level, moved by r²SCAN's step from its k-point to the true top, and the gap of 3.6 eV is DD-RSH-CAM's by our DFT code. DD-RSH-CAM's share of exact exchange falls from 100% at short range to 18% at long range, which is the inverse of the crystal's electronic permittivity, and is half way between at 0.4 Å.", "The defect is neutral at every Fermi level, with no level found in the gap. No positive state was found to be stable in the gap (though the crossing (+2/0) lies only 0.16 eV inside the valence band). No negative state was found to be stable in the gap.", "Counting from the valence-band top, the study from r²SCAN's energies, in HSE06's gap of 2.9 eV, has no level in the gap.", "At a charge of 0, it has 4 S at 2.51 Å, where Zn had 4 S at 2.35 Å.", "At a charge of +2, DD-RSH-CAM leaves a force of 0.7 eV/Å, net of any in the perfect cell, on an atom of a localised state that misses being stable by 0.31 eV, so that state might gain up to some tenths of an eV by relaxing."]}, "run_times": {"this_property": ["Our DFT code, r²SCAN DFPT permittivity and Born charges with their ground state (8 atoms, 5×5×5 k-mesh, further k-points of its own for the field's response): 21 s on 4 vCPUs (AMD EPYC).", "Our DFT code, RPA@r²SCAN dielectric matrix at one q-point with its ground state (8 atoms, 4 k-points, 698 empty bands, 150 eV screening cutoff): 5 s on 16 vCPUs (AMD EPYC).", "Our DFT code, DD-RSH-CAM single point (8 atoms, 54 k-points): 13 s on 16 vCPUs (AMD EPYC).", "Our DFT code, DD-RSH-CAM's screened stand-in single point with band energies (8 atoms, 54 k-points, bands at 1 k-point): 24 s on 16 vCPUs (Intel Xeon).", "Our DFT code, r²SCAN single point (8 atoms, 54 k-points): 9 s on 4 vCPUs (Intel Xeon).", "Our DFT code, HSE06 single point with band energies (8 atoms, 54 k-points, bands at 1 k-point): 18 s on 16 vCPUs (AMD EPYC).", "Our DFT code, r²SCAN single point with band energies (8 atoms, 108 k-points, bands at 4 k-points): 9 s on 4 vCPUs (AMD EPYC).", "Our DFT code, r²SCAN DFPT Γ-point phonons, permittivity and Born charges with their ground state (8 atoms, 5×5×5 k-mesh, further k-points of its own for the field's response): 16 s on 16 vCPUs (AMD EPYC).", "pydefect, finite-size charge corrections, 19 runs: 2 to 3 s each on 4 vCPUs, summing to 41 s.", "Its runs, timed or not, include those on the perfect crystal, and the semilocal search for the defect's structures."]}}